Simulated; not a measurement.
{"formula": "Sr2Mg12Zn7", "space_group": "P-6", "property": "Bader charges", "method": {"name": "r²SCAN, with Bader's analysis of the density", "program": "our DFT code", "known_error": "In our tests on over 100 crystals, our DFT code's and VASP's mean charges of an element differed by 0.01 e in the median, and by about 0.3 e at most, in perchlorates, where our DFT code's match a calculation with all the electrons."}, "notes": ["Sites are numbered by element in the order of the structure's list, and are given only where an element's atoms differ by 0.05 e or more.", "A Bader charge is not an oxidation state: in a salt it's usually smaller, and in an alloy it also counts how the atoms share the space.", "Our own script averages the atoms' charges, and gives any maximum of the density on a bond between two like atoms of a non-metal or metalloid to those atoms.", "Electrons between the atoms, as in an electride, count as an atom's unless the density has a maximum there."], "structure": {"cell": {"a": 11.196, "c": 4.252}, "sites": [["Sr", "1a", 0, 0, 0], ["Sr", "1d", "1/3", "2/3", 0.5], ["Mg", "3j", 0.0987, 0.3828, 0], ["Mg", "3j", 0.3885, 0.2112, 0], ["Mg", "3k", 0.0486, 0.7617, 0.5], ["Mg", "3k", 0.5434, 0.115, 0.5], ["Zn", "1e", "2/3", "1/3", 0], ["Zn", "3j", 0.0746, 0.6138, 0], ["Zn", "3k", 0.2491, 0.0399, 0.5]], "relaxed_in": "r²SCAN", "starting_structure": "a calculated one from the Alexandria database"}, "values": {"mean_charges_e": {"Sr": 1.32, "Mg": 1.32, "Zn": -2.63}, "charges_of_unlike_sites_e": {"Mg1": 1.29, "Mg2": 1.33, "Mg3": 1.28, "Mg4": 1.36, "Zn1": -2.52, "Zn2": -2.54, "Zn3": -2.76}, "mean_basin_volumes_Å3": {"Sr": 21.3, "Mg": 9.3, "Zn": 43.9}}, "ground_state": {"method": "r²SCAN", "program": "our DFT code", "energy_above_hull_meV_per_atom": 23, "magnetic_order": "none"}, "run_times": {"this_property": ["Our DFT code, r²SCAN single point with Bader charges (21 atoms, 300 k-points): 42 s on 16 vCPUs (AMD EPYC)."]}}